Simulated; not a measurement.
{"formula": "Sc2Se2S", "space_group": "C2/m", "property": "point defect", "of": {"defect": "Br on Se's site"}, "method": {"name": "r²SCAN supercell at one k-point, searched from several starting structures in PBEsol, corrected for its size, and set against HSE06's band edges", "program": "VASP 6.6.1, with our DFT code for the band edges and the permittivity, and pydefect 0.10.1 for the correction"}, "notes": ["Charges from +1 to −1 were calculated, in a supercell of 50 atoms whose images lie 10.5 Å apart. There, at one mean-value k-point, away from Γ, VASP relaxed ten defect structures with PBEsol, and then, with r²SCAN, the best at each charge that the defect held. A relaxation stops, often at its first step in the second functional, once it is predicted to gain under 4 meV more in the first or 8 meV in the second, and that gain is counted. One that runs out of steps may have up to 50 meV left. The size correction (after Kumagai and Oba) uses a static permittivity of 21 to 25 by axis.", "Only the nearest neighbours are listed, so longer bonds may be left out."], "caution": "Some of these results are doubtful; see the notes after them.", "values": {"host_band_gap_eV": 1.53, "stable_charges": [1, 0], "transition_levels": [{"charges": "+1/0", "above_valence_band_eV": 1.52, "below_conduction_band_eV": 0.01, "kind": "shallow donor"}], "formation_energy_with_fermi_level_at_valence_band_top_eV": {"+1": -0.9, "0": 0.62}, "formation_energy_with_fermi_level_in_mid_gap_eV": -0.14, "growth_for_these_energies": {"favours_the_defect": "most", "chemical_potentials_from_elements_at_0_K_eV": {"Br": -1.79, "Se": -1.54}, "in_equilibrium_with": ["the phases into which the crystal would decompose, in its place", "solid Sc₂S₃ from the Materials Project", "solid Sc₂Se₃ from the Materials Project", "solid Sc₃S₄ (structure by analogy)", "solid ScSBr (structure by analogy)"]}}, "structure": {"cell": {"a": 6.524, "b": 11.458, "c": 6.487, "beta": 107.19}, "sites": [["Sc", "2a", 0, 0, 0], ["Sc", "2d", 0, 0.5, 0.5], ["Sc", "4g", 0, 0.3376, 0], ["Se", "8j", 0.2422, 0.164, 0.252], ["S", "4i", 0.2746, 0, 0.7685]], "relaxed_in": "r²SCAN", "starting_structure": "a calculated one, made by putting other elements into a structure from the Materials Project or the Crystallography Open Database and relaxing it with the learned potential PET-OMat"}, "ground_state": {"method": "r²SCAN", "program": "our DFT code", "energy_above_hull_meV_per_atom": 8, "magnetic_order": "none"}, "notes_on_the_results": {"notes": ["Aligned by the mean electrostatic potential, HSE06's valence-band top lies 0.23 eV below r²SCAN's, and its conduction-band bottom 0.28 eV above r²SCAN's, whose gap is 1.02 eV with the supercell's settings. Unless it is said below, a deep level stays put while those edges move, so its depth changes by that edge's shift.", "The level (+1/0) is shallow: no deeper state of its electron was found by a search that began in PBEsol, and a hydrogen-like model with a calculated band mass of 0.46 free-electron masses binds it by roughly 0.012 eV.", "At a charge of +1, it has 4 Sc at 2.79 to 2.92 Å, where Se had 4 Sc at 2.67 to 2.76 Å.", "These energies put the crystal 8 meV per atom above its competing phases of other formulas, which is within the functional's error, so it is taken as level with them, which narrows the chemical potentials' range or fixes them.", "At a charge of −1 the extra electrons spread widely from each of the search's usual starting structures that settled in PBEsol, whose conduction band lies too low. So four distorted starting structures were relaxed again at a k-point where that band lies 0.39 eV higher. None gave a settled structure with those electrons localised in the gap. A DX centre isn't ruled out.", "Br₂ is taken as no richer than at 1000 K and 1 bar, and all else is at 0 K. With the Fermi level less than 0.90 eV above the valence-band top its energy is below zero, so it would form until it had pushed the Fermi level back.", "The remaining notes are on the crystal's structure and ground state.", "At its size, the gap in r²SCAN is typically 20 to 40% too narrow, by our tests, and can be under half the real one."], "on_the_method": {"known_error": "Twenty donors' levels were 0.15 eV from measured ones on average, but the seven deeper than 0.1 eV were 0.4 off and the worst 1.4; formation energies were 0.5 eV off for Schottky and Frenkel pairs, nearly all in halides, and a like calculation of neutral oxygen vacancies was 0.8 eV off."}}, "run_times": {"this_property": ["Our DFT code, r²SCAN single point (10 atoms, 36 k-points): 5 s on 4 vCPUs (AMD EPYC 9R45).", "Our DFT code, HSE06 single point with band energies (10 atoms, 80 k-points, bands at 2 k-points): 2.6 min on 16 vCPUs (Intel Xeon).", "Our DFT code, r²SCAN single point with band energies (10 atoms, 100 k-points, bands at 4 k-points): 13 s on 4 vCPUs (Intel Xeon 6975P-C).", "Our DFT code, r²SCAN DFPT Γ-point phonons, permittivity and Born charges with their ground state (10 atoms, 80 k-points, further k-points of its own for the field's response): 3.5 min on 4 vCPUs (Intel Xeon Gold 6455B).", "pydefect, finite-size charge corrections, 9 runs: 3 to 4 s each on 4 vCPUs (AMD EPYC), summing to 31 s.", "Its runs, timed or not, include those on the perfect crystal, and any on an element, but not those behind its hull of competing phases."]}}